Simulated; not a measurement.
{"formula": "SrRu2Zn2B", "space_group": "P4/mmm", "property": "Bader charges", "method": {"name": "r²SCAN, with Bader's analysis of the density", "program": "our DFT code", "known_error": "In our tests on over 100 crystals, our DFT code's and VASP's mean charges of an element differed by 0.01 e in the median, and by about 0.3 e at most, in perchlorates, where our DFT code's match a calculation with all the electrons."}, "notes": ["A Bader charge is not an oxidation state: in a salt it's usually smaller, and in an alloy it also counts how the atoms share the space.", "Our own script averages the atoms' charges, and gives any maximum of the density on a bond between two like atoms of a non-metal or metalloid to those atoms.", "Electrons between the atoms, as in an electride, count as an atom's unless the density has a maximum there."], "caution": "The crystal's structure or ground state is in some doubt; see the notes after the results.", "values": {"mean_charges_e": {"Sr": 1.38, "Ru": -0.4, "Zn": -0.08, "B": -0.41}, "mean_basin_volumes_Å3": {"Sr": 18.1, "Ru": 18.7, "Zn": 17.4, "B": 9.8}}, "structure": {"cell": {"a": 4.207, "c": 5.659}, "sites": [["Sr", "1a", 0, 0, 0], ["Ru", "2e", 0, 0.5, 0.5], ["Zn", "2h", 0.5, 0.5, 0.2423], ["B", "1b", 0, 0, 0.5]], "relaxed_in": "r²SCAN", "starting_structure": "a calculated one, made by putting other elements into a structure from the Materials Project or the Crystallography Open Database and relaxing it with the learned potential PET-OMat"}, "ground_state": {"method": "r²SCAN", "program": "our DFT code", "energy_above_hull_meV_per_atom": 30, "magnetic_order": "ferromagnetic", "kind_of_order_is_decided_in_this_method": false}, "notes_on_the_results": {"notes": ["The remaining notes are on the crystal's structure and ground state.", "The magnetic order is undecided, since the lowest states are too close to rank with confidence. DFT often gives a metal weak moments that the real one lacks, so this one's may not be real."]}, "run_times": {"this_property": ["Our DFT code, r²SCAN single point with Bader charges (6 atoms, 864 k-points, spin-polarised): 49 s on 4 vCPUs (AMD EPYC)."]}}